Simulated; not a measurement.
{"formula": "SrWON2", "space_group": "P1", "property": "point defect", "of": {"defect": "W on Sr's site", "site": ["Sr", "1a", 0.7432, 0.7678, 0.7451]}, "method": {"name": "r²SCAN supercell at one k-point, searched from several starting structures in PBEsol, relaxed in VASP, given its energies by single points in our DFT code, corrected for its size, and set against HSE06's band edges", "program": "VASP 6.6.1 for the supercells' structures, with our DFT code for their energies, our DFT code for the band edges and the permittivity, and pydefect 0.10.1 for the correction", "known_error": "This sort of defect wasn't checked systematically, but donors' levels deeper than 0.1 eV were 0.4 eV from measured ones on average, and anion vacancies' 0.6 eV; formation energies were 0.5 eV off for Schottky and Frenkel pairs, nearly all in halides, and a like calculation of neutral oxygen vacancies was 0.8 eV off. All those tests but the oxygen vacancies' had VASP's energies for the supercells, and not our DFT code's. The cells weren't relaxed again in our DFT code, which would usually change the energies only slightly."}, "notes": ["Each charge's spin was chosen at a k-point that splits degenerate levels, and in PBEsol unless another came close there, so a higher one may be the true one. Only the nearest neighbours are listed, so longer bonds may be left out."], "caution": "Some of these results are doubtful; see the notes after them.", "structure": {"cell": {"a": 5.613, "b": 5.664, "c": 9.802, "alpha": 74.53, "beta": 73.71, "gamma": 60.72}, "sites": [["Sr", "1a", 0, 0, 0], ["Sr", "1a", 0.2345, 0.2729, 0.2445], ["Sr", "1a", 0.4874, 0.5349, 0.4836], ["Sr", "1a", 0.7432, 0.7678, 0.7451], ["W", "1a", 0.1028, 0.1576, 0.6115], ["W", "1a", 0.386, 0.3946, 0.8575], ["W", "1a", 0.6352, 0.6164, 0.1075], ["W", "1a", 0.8409, 0.9211, 0.3731], ["O", "1a", 0.2469, 0.7507, 0.2658], ["O", "1a", 0.2693, 0.1867, 0.7797], ["O", "1a", 0.4949, 0.0039, 0.036], ["O", "1a", 0.773, 0.7159, 0.2675], ["N", "1a", 0.0091, 0.5044, 0.5214], ["N", "1a", 0.2609, 0.7146, 0.7431], ["N", "1a", 0.4762, 0.5272, 0.0013], ["N", "1a", 0.5114, 1.0057, 0.5053], ["N", "1a", 0.7396, 0.2472, 0.2466], ["N", "1a", 0.7596, 0.2258, 0.7665], ["N", "1a", 0.9836, 0.507, 1.0007], ["N", "1a", 0.9972, 0.029, 0.4967]], "relaxed_in": "r²SCAN", "starting_structure": "a calculated one from the Open Quantum Materials Database"}, "values": {"host_band_gap_eV": 1.41, "stable_charges": [4, 2], "further_charges_may_be_stable": true, "transition_levels": [{"charges": "+4/+2", "above_valence_band_eV": null, "below_conduction_band_eV": null}], "formation_energy_with_fermi_level_at_valence_band_top_eV": {"+4": null, "+2": 0.31}, "formation_energy_with_fermi_level_in_mid_gap_eV": null, "growth_for_these_energies": {"chemical_potentials_from_elements_at_0_K_eV": {"W": -0.61, "Sr": -2.44}, "in_equilibrium_with": ["solid W₂N₃ from the Materials Project", "solid Sr₃W₂N₆ (structure by analogy)", "solid Sr₂W₂O₃N₃ from our own calculations"]}}, "ground_state": {"method": "r²SCAN", "program": "our DFT code", "energy_above_hull_meV_per_atom": 0, "magnetic_order": "none"}, "notes_on_the_results": {"notes": ["Charges from +4 to +2 were calculated, in a supercell of 60 atoms whose images lie 9.7 Å apart. There, at one mean-value k-point, away from Γ, VASP relaxed 13 defect structures with PBEsol, and then, with r²SCAN, the best at each charge that the defect held. A relaxation stops, often at its first step in the second functional, once it is predicted to gain under 4 meV more in the first or 8 meV in the second, and that gain is counted. One that runs out of steps may have up to 50 meV left. The size correction (after Kumagai and Oba) uses a static permittivity of 26 to 74 by axis. Of three sites it is on the one that is lowest in PBEsol at a charge of +4. Its other charges were started only there, and on another site its levels may differ. Of the four sites that Sr has, only three were calculated.", "Aligned by the mean electrostatic potential, HSE06's valence-band top lies 0.45 eV below r²SCAN's, and its conduction-band bottom 0.13 eV above r²SCAN's, whose gap is 0.82 eV with the supercell's settings. These values leave out spin–orbit coupling, which narrows the ground state's gap by 0.02 eV. Unless it is said below, a deep level stays put while those edges move, so its depth changes by that edge's shift.", "The formation energies and levels are from single points in our DFT code with r²SCAN, at the same k-point, on the structures that VASP relaxed: the perfect cell's and the defect's at charges of +4, +3 and +2. The elements' energies are our DFT code's too, as the chemical potentials are. The structures, the spins, the orbitals that decide which states count and the band masses are VASP's. So are r²SCAN's own gap and band edges above.", "At a charge of +4, it has 6 N at 1.88 to 3.01 Å and 1 O at 2.16 Å, where Sr had 1 O at 2.56 Å and 9 N at 2.64 to 2.98 Å (of which 3 N are now 3.76 to 3.82 Å away), and lies 1.0 Å off the site, and one N atom has moved 0.8 Å towards the defect's site. At a charge of +2, it has 5 N at 1.88 to 2.95 Å and 1 O at 2.22 Å, where Sr had 1 O at 2.56 Å and 9 N at 2.64 to 2.98 Å (of which 4 N are now 3.15 to 3.93 Å away), and lies 1.1 Å off the site, and one N atom has moved 0.8 Å towards the defect's site.", "By these energies the crystal can't form from N₂ and O₂ at 1000 K and 1 bar (−1.03 eV for N and −1.10 eV for O), so the growth that needs the least of those gases is taken, whether or not it is the best.", "Where W has a partly filled d or f shell, its levels are less sure, since r²SCAN misplaces such a shell. No run was made at a negative charge, since the search stops where PBEsol shows no level of the defect's own for more electrons, so such a state isn't ruled out.", "No charge more negative than +2 was calculated. The defect may rearrange again to take more carriers, so which of those are stable isn't known.", "These numbers aren't settled, and are only for information. With the Fermi level at the valence-band top, the formation energy came out at 1.70 eV at a charge of +1 and 3.10 eV at 0. Counted from the valence-band top, the runs put the level (+2/+1) at 1.39 eV and the level (+1/0) at 1.40 eV.", "With the Fermi level near enough to the valence-band top its energy may be below zero, and if so it would form until it had pushed the Fermi level back.", "At one or more charges, the potentials at the distant atoms, on which the correction for the supercell's size is aligned, disagree among themselves. So that correction is unusually uncertain there, and the values that it's likeliest to spoil aren't given.", "The remaining notes are on the crystal's structure and ground state.", "At its size, the gap in r²SCAN is typically 20 to 40% too narrow, by our tests, and can be under half the real one."]}, "run_times": {"this_property": ["Our DFT code, r²SCAN single point (20 atoms, 32 k-points): 16 s on 4 vCPUs (AMD EPYC).", "Our DFT code, HSE06 single point with band energies (20 atoms, 75 k-points, bands at 1 k-point): 3.2 min on 32 vCPUs (AMD EPYC).", "Our DFT code, r²SCAN single point with band energies (20 atoms, 75 k-points, bands at 4 k-points): 12 s on 16 vCPUs (AMD EPYC).", "Our DFT code, r²SCAN DFPT Γ-point phonons, permittivity and Born charges with their ground state (20 atoms, 108 k-points, further k-points of its own for the field's response): 4.7 min on 16 vCPUs (AMD EPYC).", "pydefect, finite-size charge corrections, 16 runs: 2 to 3 s each on 4 vCPUs (Intel Xeon), summing to 34 s.", "Our DFT code, r²SCAN single point, 4 runs (60 atoms, 1 k-point): from 15 s (charged cell) to 59 s (spin-polarised, charged cell) on 4 vCPUs (Intel Xeon), summing to 2.6 min.", "Its runs, timed or not, include those on the perfect crystal, and any on an element, but not those behind its hull of competing phases."]}}